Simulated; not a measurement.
{"formula": "TaVFe4", "space_group": "F-43m", "property": "electric field gradients and quadrupole couplings", "method": {"name": "r²SCAN", "program": "dft", "known_error": "In our tests on 74 crystals, none a known magnet or with a U, 83 quadrupole couplings lay typically 10% from the measured ones, but small ones can be far off, and in four salts with nearly degenerate d orbitals Fe's Mössbauer splittings were mostly 1.6 to 3 times too large."}, "notes": ["The gradients are for atoms at rest. Vzz is the tensor's principal value of largest size.", "Spin–orbit coupling is left out, which can move the gradients at and beside Ta. In our tests it moved some heavy elements' by next to nothing, and Bi's in Bi₂Se₃ by over half.", "The gradients are those of the magnetic state, whose order, uneven filling of the orbitals or slight distortion can give a site a gradient or an asymmetry that the structure's symmetry forbids. Where it makes a site's atoms differ, the largest is given.", "The remaining notes are on the crystal's structure and ground state.", "r²SCAN puts the magnetic metals Cr, Fe and Co too low in energy beside many of their compounds, so one that has been made can seem unstable, most of all where that element is among its competing phases.", "r²SCAN can give a metal moments that are too large, or that the real one lacks, and can choose the wrong order."], "values": {"sites": {"Ta": {"Vzz_1e21_V_per_m2": 0.0}, "V": {"Vzz_1e21_V_per_m2": 0.0}, "Fe": {"Vzz_1e21_V_per_m2": -4.9, "asymmetry": 0.0, "Vzz_axis": "along ⟨111⟩"}}}, "structure": {"cell": {"a": 6.761}, "sites": [["Ta", "4a", 0, 0, 0], ["V", "4c", 0.25, 0.25, 0.25], ["Fe", "16e", 0.6248, 0.6248, 0.6248]], "relaxed_in": "r²SCAN", "starting_structure": "a calculated one from the Alexandria database"}, "ground_state": {"method": "r²SCAN", "program": "dft", "energy_above_hull_meV_per_atom": 100, "magnetic_order": "ferrimagnetic"}, "notes_on_the_results": {"notes": ["Among the atoms of Fe, Vzz lies along 4 different directions.", "By Löwdin's projections, Fe's d orbitals hold 6.79 electrons, and dxy + dx²−y² − (dxz + dyz)/2 − dz² is −0.08, with z along the axis of Vzz. These counts move charge from anions to cations, so they compare only between sites with like neighbours, and to about 0.03 electron. A positive imbalance makes Vzz more positive, but uneven p orbitals, which aren't counted, often outweigh it."]}, "run_times": {"this_property": ["r²SCAN single point with electric field gradients, 2 runs (6 atoms, spin-polarised): 67 s (13×13×13 k-mesh) and 2.2 min (17×17×17 k-mesh) on 4 vCPUs (AMD EPYC).", "r²SCAN single point (6 atoms, 11×11×11 k-mesh, spin-polarised): 57 s on 4 vCPUs (AMD EPYC).", "Together these used 17 vCPU-minutes."]}}